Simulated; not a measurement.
{"formula": "GeSi", "space_group": "F-43m", "property": "lattice thermal conductivity", "of": {"temperature_K": 600}, "method": {"name": "the phonons' Boltzmann equation with three-phonon, four-phonon and isotope scattering, and wave-like tunnelling between branches, on forces from r²SCAN", "program": "The DFT code, phono3py 4.13 and FourPhonon 1.3, with our own scripts for the force constants", "known_error": "In our test of r²SCAN near 300 K on 44 crystals that are bonded in three dimensions, it lay typically 13% above single crystals' measured values and 50% above polycrystals', and one in ten was off by a factor of 2."}, "notes": ["Ge and Si are ordered here on sites with like surroundings, over which a real sample may mix them at random. The conductivity is the ordered model's. Scattering by disorder is left out, so the disordered alloy's may be several times lower, above all where it mixes unlike masses.", "The conductivity is a mean over directions, for the perfect lattice as it is at 0 K, whether or not that survives to this temperature.", "The force constants were fitted to the forces in 76 randomly displaced supercells, with Born charges found by perturbation theory with r²SCAN.", "The strongest bonds set the cubic forces' share, which says little of a loosely held atom.", "The carriers' medians are weighted by the heat that each mode carries, and that of the free path needn't be the product of the other two. These medians follow whichever modes still carry the heat, so more scattering can raise them.", "Branches are counted from the lowest at each wavevector.", "The phonons' mesh has 9,261 wavevectors, and a listed mode's share of the heat is that of all its equivalent wavevectors together. The modes nearest Γ also stand for the longer waves that the mesh misses, so their shares, and those of the lowest frequencies, depend on the mesh. The four-phonon rates are sampled at random, so the lifetime and share of a mode that is scattered mostly that way can be far off.", "The grains' walls are taken to scatter every phonon.", "Wavevectors q are in the reciprocal axes of the conventional cell."], "structure": {"cell": {"a": 5.545}, "sites": [["Ge", "4a", 0, 0, 0], ["Si", "4c", 0.25, 0.25, 0.25]], "relaxed_in": "r²SCAN", "starting_structure": "a calculated one from the Materials Project"}, "values": {"conductivity_W_per_m_K": 64, "isotopically_pure_conductivity_W_per_m_K": 77, "conductivity_in_100_nm_grains_W_per_m_K": 22, "lattice_thermal_diffusivity_mm2_per_s": 34, "isochoric_heat_capacity_MJ_per_m3_K": 1.87, "heat_carriers": {"median_free_path_nm": 300, "median_speed_km_per_s": 3.5, "median_lifetime_ps": 75, "percent_of_heat_capacity_that_carries_half_the_heat": 1.7}, "frequency_below_which_heat_is_carried_cm-1": {"50%": 76, "90%": 133}, "percent_of_heat_by_frequency_cm-1": {"0 to 40": 18, "40 to 60": 17, "60 to 80": 18, "80 to 100": 16, "100 to 120": 13, "120 to 140": 12, "140 to 160": 3, "over 160": 4}, "percent_of_heat_by_branch": {"1": 31, "2": 37, "3": 31, "4": 1, "5": 0, "6": 0}, "modes_that_carry_the_most_heat": [{"branch": 3, "at": "q = (2/21, 0, 0)", "equivalent_wavevectors": 6, "frequency_cm-1": 35, "speed_km_per_s": 6.1, "lifetime_ps": 750, "percent_of_heat": 4.6}, {"branch": 3, "at": "q = (2/21, 2/21, 0)", "equivalent_wavevectors": 12, "frequency_cm-1": 53, "speed_km_per_s": 6.3, "lifetime_ps": 390, "percent_of_heat": 4.2}, {"branch": 3, "at": "q = (1/7, 1/21, 1/21)", "equivalent_wavevectors": 24, "frequency_cm-1": 61, "speed_km_per_s": 6.3, "lifetime_ps": 160, "percent_of_heat": 3.4}, {"branch": 3, "at": "q = (1/21, 1/21, 1/21)", "equivalent_wavevectors": 8, "frequency_cm-1": 34, "speed_km_per_s": 6.9, "lifetime_ps": 260, "percent_of_heat": 2.9}, {"branch": 1, "at": "q = (2/21, 2/21, 0)", "equivalent_wavevectors": 12, "frequency_cm-1": 27, "speed_km_per_s": 3.2, "lifetime_ps": 740, "percent_of_heat": 2.2}, {"branch": 1, "at": "q = (5/21, 1/7, 1/21)", "equivalent_wavevectors": 48, "frequency_cm-1": 57, "speed_km_per_s": 3.2, "lifetime_ps": 220, "percent_of_heat": 2.1}, {"branch": 1, "at": "q = (1/7, 1/21, 1/21)", "equivalent_wavevectors": 24, "frequency_cm-1": 36, "speed_km_per_s": 4.0, "lifetime_ps": 220, "percent_of_heat": 1.8}, {"branch": 2, "at": "q = (4/21, 2/21, 0)", "equivalent_wavevectors": 24, "frequency_cm-1": 54, "speed_km_per_s": 3.9, "lifetime_ps": 240, "percent_of_heat": 1.7}], "heat_capacity_weighted_anharmonic_linewidth_percent_of_frequency": 0.43, "cubic_forces_at_classical_thermal_displacements_percent_of_harmonic": 20, "four_phonon_percent_of_heat_carrying_phonons_scattering": 26, "tunnelling_percent_of_conductivity": 0}, "ground_state": {"method": "r²SCAN", "program": "dft", "energy_above_hull_meV_per_atom": 13, "magnetic_order": "none"}, "notes_on_the_results": {"notes": ["The conductivity would be 40% higher without four-phonon scattering, and 2% lower in the relaxation-time approximation.", "Our own correction for the longest sound waves, which phono3py's mesh samples poorly, gives 7% of the conductivity.", "A separate calculation of its harmonic spectrum, by frozen waves, found no imaginary mode at its own wavevectors.", "The remaining notes are on the crystal's structure and ground state.", "At its size, the gap in r²SCAN is typically 20 to 40% too narrow, by our tests, and can be under half the real one."]}, "run_times": {"this_property": ["Drawing of randomly displaced supercells: 1 s on 4 vCPUs (Intel Xeon).", "r²SCAN single point, 72 runs: from 6 s (24 atoms, 12 k-points) to 85 s (30 atoms, 36 k-points) on 4 vCPUs, summing to 26 min.", "r²SCAN single point, 8 runs: from 6 s to 28 s (both of those: 28 atoms, 18 k-points) on 16 vCPUs, summing to 96 s.", "r²SCAN DFPT permittivity and Born charges with their ground state (2 atoms, 7×7×7 k-mesh, 10×10×10 k-mesh for the density and further k-points of its own for the field's response): 20 s on 4 vCPUs (Intel Xeon Platinum 8488C).", "phono3py and FourPhonon, phonon Boltzmann transport with three-phonon scattering and randomly sampled four-phonon processes, after a fit of force constants to given forces (2 atoms, 9,261 three-phonon q-points): 89 s on 16 vCPUs (Intel Xeon).", "Together these used 2.6 vCPU-hours."]}}